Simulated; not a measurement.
{"formula": "LiBiMo2O8", "space_group": "I-4", "property": "band gap", "method": {"name": "HSE06, without phonons or spin–orbit coupling, but for the values that name the coupling", "program": "dft", "known_error": "In our tests on 25 oxides of early transition metals to which it gave 2 to 4 eV, HSE06 missed the measured gap, mostly an edge of absorption, by 0.4 eV on average, and was usually too wide."}, "notes": ["HSE06's band edges were sought on its k-mesh, at points where the ground state's bands lie at or near their edges, and where its own levels pointed to a narrower gap. So a place that symmetry doesn't fix is usually taken from those bands, and is only rough.", "The change that spin–orbit coupling makes to the gap is from HSE06 made self-consistent with it.", "Coordinates of k are in the reciprocal axes of the conventional cell."], "values": {"band_gap_eV": 3.54, "gap_type": "indirect", "valence_top_at": "zone-boundary point k = (0.5, 0.5, 0.5)", "conduction_bottom_at": "zone-boundary point k = (0.5, 0, 0.5)", "least_direct_gap_eV": 4.08, "least_direct_gap_at": "near k = (0.51, 0.22, 0.33)", "band_gap_with_spin_orbit_eV": 3.18, "least_direct_gap_with_spin_orbit_eV": 3.65}, "structure": {"cell": {"a": 5.212, "c": 11.271}, "sites": [["Li", "2a", 0, 0, 0], ["Bi", "2c", 0, 0.5, 0.25], ["Mo", "2b", 0, 0, 0.5], ["Mo", "2d", 0, 0.5, 0.75], ["O", "8g", 0.1519, 0.2554, 0.835], ["O", "8g", 0.1543, 0.7603, 0.4134]], "relaxed_in": "r²SCAN", "starting_structure": "a calculated one from the Open Quantum Materials Database"}, "ground_state": {"method": "r²SCAN", "program": "dft", "energy_above_hull_meV_per_atom": 9, "band_gap_eV": 2.77, "band_gap_with_spin_orbit_eV": 2.47, "magnetic_order": "none"}, "run_times": {"this_property": ["HSE06 single point with band energies, 2 runs (12 atoms, bands at 4 k-points): 17 s (32 k-points) and 31 s (75 k-points) on 16 vCPUs (Intel Xeon).", "HSE06+SOC single point with band energies (12 atoms, 32 k-points, bands at 4 k-points): 64 s on 16 vCPUs (AMD EPYC).", "Together these used 30 vCPU-minutes."]}}